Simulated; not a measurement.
{"material": "amorphous SiO₂/largely crystalline HfO₂ with an oxide layer of 50% La and 50% Nb, at 10.9×10¹⁴ cations/cm²", "family": "thinner and thicker dipole layers between amorphous silica and largely crystalline hafnia", "design": {"dopant": "La", "codopant": "Nb", "share": 50, "cations": 12}, "added_cations_1e14_per_cm2": {"La": 5.44, "Nb": 5.44}, "method": "Learned potentials made this structure. NEP89 quenched the two films, and PET-MAD relaxed them, and then, with every mass set to 25 u, melted the middle of the stack at 5000 K, held it at 3200 K for 4.5 ps, cooled it to 1400 K in 9 ps and then to 100 K, and relaxed it. r²SCAN at 500 eV (PAW, Γ point, dipole correction) then relaxed it for up to 12 steps, towards 0.12 eV/Å. Atoms tagged 0 stayed where the potentials put them, and those tagged 2 moved as one body. The undoped stacks' and crystalline oxides' values were calculated beforehand in the DFT code, with the same PAW files. A threshold shift is the vacuum step of a blank, which is the same stack with a layer of HfO₂, less this stack's. The blank's layer has as many cations as this one. What HSE06 adds to the blank is taken from a blank with eight. No cell was tested for whether bonds still join the silica to the hafnia.", "check_against_measurements": "At this dose the method failed its check. With La, Al and Y, mean shifts from the blank were 0.37 V off, where predicting no shift gives 0.29, though the three came out in the measured order. From the stack with no layer, which wasn't the check's zero, they were 0.20 V off. The measured values were interpolated or scaled from other doses, and the other elements and quantities are unchecked at this one. Measured with La alone, in other stacks: −55 mV for each 10¹⁴/cm² (Suarez-Segovia et al., IEEE Electron Device Letters), and −0.35 V from a cap of unknown dose (Sato et al., VLSI Symposium 2008). No measured shift was compared for Nb.", "limits": "There is no silicon channel, gate metal or fixed charge, and the layer was put at the interface by hand. The potentials have no explicit long-range electrostatics. PET-MAD's energies favour large dipoles more than r²SCAN's do, so it probably exaggerates differences between layers. The slab's free faces can set its gap. The melt's height is fixed by an assumed volume for each oxide, which the added thickness mostly repeats.", "note": "This is one small glass. Its step scatters from glass to glass by 0.6 to 1.2 V, depending on the layer, so only the mean of many is a prediction. A state's shares are as the DFT code divides it among the atoms, and another division would give other shares.", "zero_of_the_shifts": "The blank only adds HfO₂ to HfO₂, which should shift nothing, yet its vacuum step lies 0.41 ± 0.05 V from that of the stack with no layer, for an unknown cause. So the zero of these shifts is unsure by about that much, and those from the blank were mostly more negative than the measured ones.", "threshold_shift_of_all_cells_V": {"mean": -0.447, "standard_error": 0.075, "cells": 128, "mean_from_the_stack_with_no_layer": -0.037}, "r2SCAN": {"vacuum_step_hafnia_less_silica_eV": -0.709, "slab_gap_eV": 2.469, "highest_filled_state_shares": {"O": 0.94, "Si": 0.0, "Hf": 0.06, "Nb": 0.0, "La": 0.0}, "lowest_empty_state_shares": {"O": 0.32, "Si": 0.0, "Hf": 0.02, "Nb": 0.61, "La": 0.04}, "threshold_shift_V": 0.148, "largest_force_left_eV_per_angstrom": 0.059, "dopants": {"La": {"effective_coordination_number": 5.5, "oxygen_bond_angstrom": 2.434, "share_of_its_oxygens_on_Si": 0.21, "share_of_its_oxygens_on_Hf": 0.5}, "Nb": {"effective_coordination_number": 5.26, "oxygen_bond_angstrom": 1.96, "share_of_its_oxygens_on_Si": 0.2, "share_of_its_oxygens_on_Hf": 0.4}}, "Si_O_Si_bridges": 43, "oxygens_on_one_Si": 10, "O_O_bonds": 0}, "structure_from_the_learned_potentials": {"cell_angstrom": [10.5, 10.5, 31.0], "elements": "O O Si Si Si O O O Si O O Si O O Si O Si O Si Si O O O O O Si O Si O O O O Si O Si Si O O Si O O O O Si O O O O O O Si O O Si O O O O O O Si O Si O Si Si O O O Si Si O O O O O O O Hf O O Hf O Hf O Hf Hf O Hf O Hf Hf O O Hf O O O Hf O O O O O O Hf O O Hf O O Hf O O Hf O Hf O Hf O Hf Hf Hf O Hf O Hf O O O Hf O O O O O O O O O Hf O O Hf Nb O La O O O O O O O Nb O O Nb O La La Nb La O La O O O O O O O La Nb O O O O Nb O", "tags": "111000111001100110111010000111100000001000100111101011110011111010111000221111211121221112211211222122211221112111112111122122111212121122111112111111111111111111111111111111111111", "positions_angstrom": [[5.636, 9.851, 10.977], [9.801, 0.881, 10.3], [0.67, 6.034, 10.987], [5.177, 0.056, 6.749], [10.236, 8.836, 7.135], [8.065, 0.122, 8.448], [0.472, 2.275, 12.269], [3.786, 0.796, 10.114], [6.504, 3.13, 10.997], [1.141, 4.42, 7.529], [4.697, 5.555, 5.568], [1.744, 3.121, 11.689], [9.178, 0.586, 12.933], [2.021, 5.082, 5.164], [1.091, 3.98, 5.962], [4.981, 6.053, 16.072], [4.645, 9.391, 12.181], [6.965, 6.523, 6.712], [9.118, 10.083, 9.556], [4.552, 4.142, 9.072], [1.035, 6.177, 9.405], [5.476, 10.496, 8.312], [8.018, 6.546, 9.17], [4.266, 1.364, 6.35], [8.49, 2.088, 6.719], [3.159, 6.142, 5.694], [2.283, 10.496, 5.378], [5.376, 0.489, 9.841], [1.368, 4.706, 11.646], [1.888, 2.571, 10.158], [5.402, 8.088, 12.803], [9.384, 10.019, 6.339], [2.674, 8.983, 5.892], [4.204, 9.258, 6.47], [2.622, 1.268, 6.362], [8.585, 3.684, 6.376], [8.774, 4.814, 7.556], [2.877, 6.382, 7.281], [2.877, 1.752, 9.187], [6.706, 0.15, 6.143], [2.934, 7.616, 5.01], [1.292, 8.655, 6.724], [0.828, 10.043, 11.872], [8.154, 0.487, 6.87], [1.854, 2.555, 5.784], [8.464, 9.144, 10.652], [3.246, 5.031, 9.345], [4.31, 0.132, 13.198], [5.19, 5.48, 13.454], [9.471, 7.399, 6.942], [5.224, 4.867, 14.97], [7.084, 4.106, 5.785], [6.995, 6.427, 11.592], [10.331, 0.843, 11.834], [6.368, 1.75, 10.119], [6.928, 10.023, 14.028], [10.009, 3.853, 5.529], [5.543, 4.683, 7.932], [3.211, 8.861, 11.655], [9.556, 5.931, 11.196], [8.067, 5.714, 10.566], [5.216, 4.014, 10.528], [1.742, 8.777, 12.301], [2.164, 1.002, 7.922], [6.172, 6.669, 12.991], [2.068, 5.464, 8.345], [7.761, 4.108, 10.55], [3.95, 2.76, 8.509], [3.008, 2.729, 12.637], [8.352, 6.4, 7.574], [6.032, 5.204, 6.458], [10.206, 9.215, 8.716], [9.38, 3.27, 24.345], [1.874, 10.13, 23.726], [6.77, 2.099, 24.154], [10.131, 1.792, 22.308], [5.599, 1.429, 15.202], [1.99, 6.695, 20.168], [3.316, 8.53, 24.175], [7.518, 9.439, 19.219], [7.919, 3.381, 19.414], [8.85, 8.489, 20.658], [9.958, 8.614, 25.99], [5.916, 3.58, 23.128], [1.904, 1.535, 25.651], [3.085, 1.494, 23.988], [9.92, 3.48, 18.101], [5.078, 5.658, 23.152], [0.478, 6.717, 18.564], [4.134, 3.312, 24.141], [8.691, 1.351, 24.14], [0.636, 10.432, 22.072], [9.634, 10.443, 20.64], [6.815, 4.686, 24.886], [6.062, 10.494, 23.052], [1.702, 9.736, 20.5], [9.77, 6.964, 24.104], [7.217, 7.677, 25.916], [5.942, 6.55, 24.965], [4.706, 8.397, 18.569], [9.885, 10.105, 23.85], [1.509, 3.486, 23.852], [1.985, 8.582, 25.805], [5.207, 9.247, 21.128], [6.635, 4.203, 15.426], [0.631, 6.856, 25.565], [1.728, 6.746, 23.866], [4.48, 2.973, 18.549], [6.033, 7.327, 21.978], [2.433, 5.042, 22.073], [1.897, 4.961, 25.874], [4.121, 2.057, 20.496], [4.845, 1.543, 22.359], [2.194, 8.237, 18.181], [8.67, 1.71, 20.626], [7.445, 6.776, 23.501], [8.724, 5.174, 24.106], [7.508, 6.756, 20.667], [1.078, 3.344, 21.785], [9.854, 8.665, 18.668], [0.973, 6.746, 21.965], [3.028, 5.106, 24.166], [0.516, 3.318, 25.546], [10.143, 3.323, 20.28], [8.387, 8.473, 24.511], [9.9, 1.353, 25.833], [3.282, 8.449, 20.245], [10.212, 5.052, 22.262], [2.236, 1.581, 22.049], [7.384, 10.267, 24.509], [3.6, 5.113, 20.26], [9.921, 5.144, 25.886], [3.613, 5.765, 18.259], [5.401, 8.322, 23.728], [7.698, 4.282, 22.238], [10.448, 9.724, 16.406], [3.946, 6.697, 25.226], [4.312, 10.454, 24.413], [1.786, 8.849, 13.927], [2.868, 8.122, 22.24], [8.654, 5.05, 20.583], [7.617, 1.075, 22.123], [4.952, 3.856, 21.128], [0.692, 10.203, 25.439], [3.826, 7.331, 17.079], [0.992, 4.836, 18.024], [7.86, 2.063, 14.253], [2.443, 3.31, 20.171], [2.74, 1.432, 15.334], [10.006, 6.689, 20.391], [10.439, 8.471, 22.009], [7.529, 8.699, 16.599], [0.991, 2.216, 17.716], [6.531, 2.78, 12.561], [5.67, 10.064, 19.275], [4.598, 6.765, 20.668], [9.021, 1.113, 18.483], [3.939, 1.82, 14.119], [9.934, 7.659, 14.289], [8.272, 6.002, 16.086], [8.43, 8.744, 12.776], [8.724, 9.903, 17.532], [1.372, 0.062, 18.393], [10.399, 6.93, 16.629], [6.568, 2.536, 17.632], [3.737, 0.236, 19.482], [2.395, 7.155, 15.879], [1.078, 7.384, 11.795], [7.909, 0.664, 16.24], [4.758, 8.751, 15.907], [8.911, 3.562, 16.409], [4.077, 3.713, 15.04], [2.774, 3.593, 17.151], [6.174, 9.948, 15.691], [9.086, 5.48, 18.458], [5.716, 0.257, 17.517], [6.138, 1.3, 19.899], [7.311, 6.884, 14.113], [0.724, 8.206, 15.419], [7.542, 8.922, 22.208]]}, "structure_after_r2SCAN": {"cell_angstrom": [10.5, 10.5, 31.0], "elements": "O O Si Si Si O O O Si O O Si O O Si O Si O Si Si O O O O O Si O Si O O O O Si O Si Si O O Si O O O O Si O O O O O O Si O O Si O O O O O O Si O Si O Si Si O O O Si Si O O O O O O O Hf O O Hf O Hf O Hf Hf O Hf O Hf Hf O O Hf O O O Hf O O O O O O Hf O O Hf O O Hf O O Hf O Hf O Hf O Hf Hf Hf O Hf O Hf O O O Hf O O O O O O O O O Hf O O Hf Nb O La O O O O O O O Nb O O Nb O La La Nb La O La O O O O O O O La Nb O O O O Nb O", "tags": "111000111001100110111010000111100000001000100111101011110011111010111000221111211121221112211211222122211221112111112111122122111212121122111112111111111111111111111111111111111111", "positions_angstrom": [[5.625, 9.783, 10.928], [9.752, 0.871, 10.306], [0.647, 6.005, 10.965], [5.177, 0.056, 6.749], [10.236, 8.836, 7.135], [8.065, 0.122, 8.448], [0.402, 2.277, 12.243], [3.789, 0.806, 10.114], [6.549, 3.097, 10.929], [1.141, 4.42, 7.529], [4.697, 5.555, 5.568], [1.71, 3.095, 11.689], [9.309, 0.395, 12.941], [2.021, 5.082, 5.164], [1.091, 3.98, 5.962], [4.972, 5.903, 15.95], [4.639, 9.265, 12.107], [6.965, 6.523, 6.712], [9.107, 10.069, 9.549], [4.549, 4.14, 9.069], [1.015, 6.155, 9.39], [5.476, 10.496, 8.312], [8.034, 6.56, 9.157], [4.266, 1.364, 6.35], [8.49, 2.088, 6.719], [3.159, 6.142, 5.694], [2.283, 10.496, 5.378], [5.368, 0.46, 9.841], [1.367, 4.698, 11.654], [1.869, 2.562, 10.154], [5.367, 7.952, 12.727], [9.384, 10.019, 6.339], [2.674, 8.983, 5.892], [4.204, 9.258, 6.47], [2.622, 1.268, 6.362], [8.585, 3.684, 6.376], [8.774, 4.814, 7.556], [2.877, 6.382, 7.281], [2.874, 1.755, 9.188], [6.706, 0.15, 6.143], [2.934, 7.616, 5.01], [1.292, 8.655, 6.724], [1.003, 10.118, 11.69], [8.154, 0.487, 6.87], [1.854, 2.555, 5.784], [8.456, 9.098, 10.613], [3.25, 5.039, 9.35], [4.272, -0.014, 13.137], [5.192, 5.328, 13.351], [9.471, 7.399, 6.942], [5.249, 4.716, 14.865], [7.084, 4.106, 5.785], [6.974, 6.325, 11.511], [10.373, 0.793, 11.8], [6.38, 1.7, 10.099], [6.93, 9.898, 13.856], [10.009, 3.853, 5.529], [5.543, 4.683, 7.932], [3.228, 8.719, 11.536], [9.537, 5.856, 11.184], [8.069, 5.655, 10.501], [5.229, 3.966, 10.512], [1.755, 8.767, 12.172], [2.164, 1.002, 7.922], [6.147, 6.545, 12.906], [2.068, 5.464, 8.345], [7.778, 4.058, 10.386], [3.923, 2.774, 8.492], [2.949, 2.642, 12.639], [8.352, 6.4, 7.574], [6.032, 5.204, 6.458], [10.206, 9.215, 8.716], [9.358, 3.152, 24.169], [1.852, 10.012, 23.55], [6.748, 1.984, 23.999], [10.11, 1.681, 22.128], [5.615, 1.303, 15.063], [1.967, 6.61, 20.006], [3.294, 8.413, 23.998], [7.513, 9.277, 19.035], [7.884, 3.278, 19.235], [8.844, 8.356, 20.492], [9.936, 8.496, 25.813], [5.901, 3.449, 22.966], [1.882, 1.418, 25.475], [3.063, 1.376, 23.812], [9.912, 3.343, 17.942], [5.052, 5.54, 22.976], [0.472, 6.596, 18.424], [4.112, 3.194, 23.965], [8.669, 1.233, 23.964], [0.612, 10.319, 21.882], [9.562, 10.318, 20.502], [6.793, 4.568, 24.709], [6.037, 10.366, 22.888], [1.651, 9.644, 20.287], [9.749, 6.846, 23.928], [7.195, 7.559, 25.74], [5.92, 6.432, 24.788], [4.701, 8.258, 18.421], [9.863, 9.987, 23.674], [1.487, 3.368, 23.675], [1.963, 8.464, 25.629], [5.22, 9.121, 20.972], [6.658, 4.067, 15.335], [0.609, 6.739, 25.388], [1.706, 6.628, 23.69], [4.448, 2.765, 18.349], [6.018, 7.204, 21.809], [2.399, 4.935, 21.899], [1.875, 4.843, 25.698], [4.101, 1.938, 20.322], [4.822, 1.416, 22.181], [2.206, 8.108, 17.976], [8.617, 1.591, 20.464], [7.422, 6.658, 23.332], [8.702, 5.056, 23.93], [7.479, 6.632, 20.49], [1.049, 3.223, 21.609], [9.876, 8.536, 18.529], [0.934, 6.616, 21.802], [3.006, 4.989, 23.989], [0.494, 3.201, 25.369], [10.11, 3.206, 20.113], [8.365, 8.356, 24.335], [9.878, 1.236, 25.657], [3.256, 8.365, 20.099], [10.187, 4.92, 22.102], [2.215, 1.468, 21.87], [7.362, 10.149, 24.333], [3.575, 5.02, 20.122], [9.899, 5.026, 25.71], [3.595, 5.642, 18.117], [5.379, 8.204, 23.551], [7.672, 4.154, 22.061], [10.432, 9.573, 16.242], [3.924, 6.579, 25.05], [4.29, 10.337, 24.236], [1.743, 8.825, 13.796], [2.845, 8.038, 22.068], [8.612, 4.92, 20.406], [7.586, 0.956, 21.97], [4.934, 3.733, 20.939], [0.67, 10.086, 25.263], [3.829, 7.198, 16.922], [0.965, 4.706, 17.893], [7.971, 1.962, 14.16], [2.436, 3.204, 19.996], [2.765, 1.255, 15.329], [9.976, 6.542, 20.238], [10.442, 8.354, 21.828], [7.553, 8.576, 16.422], [0.974, 2.086, 17.572], [6.683, 2.783, 12.487], [5.668, 9.911, 19.118], [4.565, 6.666, 20.516], [8.974, 1.002, 18.322], [3.92, 1.667, 14.073], [9.98, 7.427, 14.153], [8.318, 5.844, 15.947], [8.464, 8.584, 12.702], [8.724, 9.762, 17.388], [1.418, -0.069, 18.129], [10.437, 6.796, 16.5], [6.546, 2.369, 17.476], [3.745, 0.084, 19.34], [2.423, 7.033, 15.678], [0.987, 7.41, 11.708], [7.913, 0.522, 16.079], [4.77, 8.611, 15.761], [9.006, 3.445, 16.194], [4.111, 3.556, 14.955], [2.744, 3.493, 17.012], [6.179, 9.815, 15.514], [9.066, 5.357, 18.282], [5.731, 0.082, 17.354], [6.156, 1.159, 19.729], [7.287, 6.766, 14.022], [0.742, 8.054, 15.268], [7.541, 8.791, 22.043]]}, "run_times": ["melt and quench of 2 cells with the learned potential PET-MAD, 64 runs (180 atoms): 2,250 to 5,180 s each on 4 vCPUs (AMD EPYC, Intel Xeon).", "r²SCAN relaxation, 128 runs (180 atoms): 137 to 967 s each on 16 vCPUs (AMD EPYC, Intel Xeon).", "HSE06 single point, 4 runs (180 atoms): 591 to 1,078 s each on 16 vCPUs (AMD EPYC, Intel Xeon)."]}